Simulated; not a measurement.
{"formula": "Na3CeSc2S6", "space_group": "C2/m", "property": "relaxed structure and formation energy", "method": {"name": "r²SCAN", "program": "dft", "known_error": "On compounds other than oxides and halides in our tests, it missed measured formation enthalpies by 0.06 eV per atom and volumes by 1.6% on average. Its competing phases and elements may have used any of our builds. Put on one zero, their energies agreed within 0.13 meV per atom in nine of ten, but about one magnetic run in fifty ended in another state."}, "notes": ["A learned potential took the relaxation's first steps, and DFT finished it. No distortion of lower symmetry was looked for, except any that an order of spins or orbitals brings, so the crystal may be unstable against one.", "The hull is built from a list of measured and predicted phases of these elements, in the same method. Most of those were relaxed by a learned potential and then loosely by DFT, which in a few left the potential's cell as it was.", "In our tests the cohesive energies of 22 transition metals missed by 0.4 eV per atom on average, and a compound carries its elements' errors in proportion.", "A label such as Na1 counts that element's sites, in the structure's order.", "The formation energy is relative to bcc Na, fcc Ce, hcp Sc (ferromagnetic in r²SCAN, unlike the real metal; the moments lower that metal by about 40 meV per Sc atom) and orthorhombic S₈.", "Our list of phases has no other structure of this formula, so none was compared.", "r²SCAN leaves the 4f electron of trivalent Ce at the Fermi level, which can make an insulator a metal. A partly filled 4f shell has several states in r²SCAN, and a calculation can end in one that is up to 0.1 eV per atom above the lowest.", "Beside the open 4f shell of trivalent Ce, Eu or Yb, the gap in r²SCAN usually opens at the 4f levels, and was 4 to 8 times too narrow in our tests on five oxides.", "r²SCAN can choose the wrong magnetic order, or give one to a crystal that really has none.", "The moment on Ce is the spin alone, without the orbital moment, which opposes the spin and is usually larger."], "caution": "Some of these results are doubtful; see the notes after them.", "structure": {"cell": {"a": 6.757, "b": 11.711, "c": 6.971, "beta": 109.01}, "sites": [["Na", "2a", 0, 0, 0], ["Na", "4g", 0, 0.3359, 0], ["Ce", "2d", 0, 0.5, 0.5], ["Sc", "4h", 0, 0.1674, 0.5], ["S", "4i", 0.2191, 0, 0.7233], ["S", "8j", 0.2523, 0.3222, 0.7219]], "relaxed_in": "r²SCAN", "before_relaxation": {"source": "a calculated one from the Alexandria database", "space_group": "C2/m", "cell": {"a": 6.745, "b": 11.69, "c": 7.021, "beta": 108.78}, "sites": [["Na", "2a", 0, 0, 0], ["Na", "4g", 0, 0.3351, 0], ["Ce", "2d", 0, 0.5, 0.5], ["Sc", "4h", 0, 0.167, 0.5], ["S", "4i", 0.2219, 0, 0.7218], ["S", "8j", 0.2499, 0.3239, 0.7204]]}}, "values": {"formation_energy_eV_per_atom": -2.02, "energy_above_hull_meV_per_atom": 24, "cohesive_energy_eV_per_atom": 4.77, "band_gap_eV": 0.41, "gap_is_direct": true, "least_direct_gap_eV": 0.41, "density_g_per_cm3": 3.13, "volume_Å3_per_atom": 21.73, "magnetic_order": "ferromagnetic", "kind_of_order_is_decided_in_this_method": false, "net_moment_μB_per_formula_unit": 1.0, "dimensions_of_bonding": 3, "is_polar": false, "nearest_neighbours_Å": {"Sc–S": 2.62, "Na–S": 2.79, "Ce–S": 2.81}, "neighbours": {"Na1": "6 S (2 at 2.79 and 4 at 2.96 Å) [NaS₆ octahedron, angles 82 to 98°]", "Na2": "6 S (2 at 2.81, 2 at 2.94 and 2 at 2.97 Å) [NaS₆ octahedron, angles 82 to 98°]", "Ce": "6 S (4 at 2.81 and 2 at 2.82 Å) [CeS₆ octahedron, angles 85 to 95°]", "Sc": "6 S (2 at 2.62, 2 at 2.63 and 2 at 2.64 Å) [ScS₆ octahedron, angles 84 to 92°]", "S1": "2 Sc at 2.64 Å, 3 Na (1 at 2.79 and 2 at 2.94 Å) and 1 Ce at 2.82 Å", "S2": "2 Sc at 2.62 and 2.63 Å, 3 Na (1 at 2.81, 1 at 2.96 and 1 at 2.97 Å) and 1 Ce at 2.81 Å"}, "shortest_distances_of_other_pairs_Å": {"Na–Na": 3.84, "Sc–Sc": 3.89, "Ce–Sc": 3.9, "Na–Ce": 3.98, "Na–Sc": 3.99}, "lowest_mixture_of_other_formulas": [{"formula": "NaScS2", "space_group": "R-3m", "share_of_atoms": 0.667, "formation_energy_eV_per_atom": -2.018, "structure_is_from": "the Materials Project"}, {"formula": "NaCeS2", "space_group": "R-3m", "share_of_atoms": 0.333, "formation_energy_eV_per_atom": -2.094, "structure_is_from": "the Materials Project"}], "energy_above_that_mixture_meV_per_atom": 24}, "notes_on_the_results": {"notes": ["The lowest orders that were compared lie within 1 meV per magnetic atom of each other, so in this method the crystal would order only below about 10 K, if at all, unless other pairs of spins couple more strongly.", "Through its 6 S, each Na shares edges with 6 Na, 2 Ce and 4 Sc, and corners with 2 Ce and 4 Sc. Through its 6 S, Ce shares edges with 6 Na and 6 Sc, and corners with 6 Na. Through its 6 S, Sc shares edges with 6 Na, 3 Ce and 3 Sc, and corners with 6 Na.", "The magnetic order is undecided, since the lowest states are too close to rank with confidence.", "The band gap is direct, at the zone-boundary point k = (0, 1, 0). Both edges of the gap belong to the majority spin. The valence bands are as high at Γ, to within 0.01 eV. Here k is in the reciprocal axes of the conventional cell."]}, "run_times": {"relaxation_and_ground_state": ["The learned potential PET-MAD, first guess at the structure, which DFT may not use (12 atoms): 12 s on 4 vCPUs (AMD EPYC).", "r²SCAN single point, 3 runs (12 atoms, spin-polarised): from 29 s (80 k-points, light settings) to 40 s (36 k-points) on 4 vCPUs (Intel Xeon), summing to 99 s.", "r²SCAN single point, 7 runs (spin-polarised): from 27 s (12 atoms, 96 k-points, light settings) to 82 s (24 atoms, 80 k-points) on 16 vCPUs (Intel Xeon), summing to 4.9 min.", "r²SCAN relaxation (12 atoms, 80 k-points, spin-polarised, 5 steps): 1.8 min on 16 vCPUs (Intel Xeon).", "r²SCAN single point (12 atoms, 80 k-points, light settings): 9 s on 4 vCPUs (Intel Xeon).", "r²SCAN single point, 2 runs (24 atoms, spin-polarised, light settings): 37 s (40 k-points) and 45 s (48 k-points) on 16 vCPUs (Intel Xeon).", "r²SCAN single point with band energies, 2 runs (12 atoms, 160 k-points, spin-polarised): 18 s (bands at 18 k-points) and 20 s (bands at 150 k-points) on 16 vCPUs (AMD EPYC).", "Together these used 2.4 vCPU-hours."]}}